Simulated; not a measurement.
{"formula": "ZnAs", "space_group": "Pbca", "property": "relaxed structure and ground state", "method": {"name": "AM05", "program": "VASP 6.6.1", "in_general": "The crystal is relaxed with density functional theory in VASP, a plane-wave PAW code, using AM05, a GGA functional, with spin. DFT starts from a learned potential's guess (PET-MAD or PET-OMat) where that lies near the starting structure, and from the starting structure too where the guess goes far. A few collinear magnetic orders are tried wherever a moment survives, and the relaxation keeps the starting symmetry unless such an order lowers it. All this is at 0 K, for perfectly ordered crystals, without zero-point energy, spin–orbit coupling, a Hubbard U or long-range dispersion forces. VASP gives the energies, forces and stresses, and our own optimiser moves the atoms and the cell, with the stress corrected for the finite cutoff."}, "values": {"volume_Å3_per_atom": 19.08, "density_g_per_cm3": 6.11, "formation_energy_eV_per_atom": -0.101, "band_gap_eV": 0.24, "least_direct_gap_eV": 0.68, "magnetic_order": "none"}, "structure": {"cell": {"a": 5.634, "b": 7.207, "c": 7.517}, "sites": [["Zn", "8c", 0.0389, 0.1153, 0.1336], ["As", "8c", 0.1373, 0.575, 0.898]], "relaxed_in": "AM05", "starting_structure": "a measured one from the Crystallography Open Database", "before_relaxation": {"space_group": "Pbca", "cell": {"a": 5.673, "b": 7.275, "c": 7.557}, "sites": [["Zn", "8c", 0.0414, 0.1202, 0.1355], ["As", "8c", 0.1382, 0.5727, 0.8992]]}}, "measured": ["Measured at 300 K: a = 5.673 Å, b = 7.275 Å and c = 7.557 Å (Fischer et al., Inorganic Chemistry, 2014; COD 4340532). The relaxed volume is 2.1% smaller. In the measured cell, the relaxed fractional coordinates put every atom within 0.05 Å of its measured place."], "notes_on_the_results": {"notes": ["Relaxed ZnAs: space group Pbca, 16 atoms in the primitive cell, 19.08 Å³ per atom, 6.11 g/cm³", "Neighbours: Zn has 4 As at 2.45 to 2.66 Å and 1 Zn at 2.64 Å [ZnAs₄, with angles of 89 to 132°]. As has 1 As at 2.43 Å and 4 Zn at 2.45 to 2.66 Å.", "Formation energy: −0.101 eV per atom, from hcp Zn (space group P6_3/mmc) and grey As (space group R-3m).", "Magnetism: no moments survive from a start with parallel spins.", "Band gap (AM05): 0.24 eV, indirect, from a point near k = (0.45, 0, 0) to a point near k = (0.27, 0.24, 0.12). The least direct gap is 0.68 eV, at a point near k = (0.47, 0, 0). Here k is in the reciprocal axes of the conventional cell."]}, "run_times": {"this_calculation": ["VASP, AM05 single point, 3 runs (16 atoms): from 63 s (16 k-points, spin-polarised, light settings) to 1.9 min (64 k-points) on 32 vCPUs (AMD EPYC), summing to 4.7 min.", "The learned potential PET-OMat, finite-difference Hessian to precondition DFT's relaxation (16 atoms): 13 s on 4 vCPUs (AMD EPYC).", "VASP, AM05 relaxation (16 atoms, 36 k-points, 5 steps): 3.1 min on 32 vCPUs (AMD EPYC).", "VASP, AM05 single point with band energies (16 atoms, 72 k-points, bands at 167 k-points): 6.0 min on 32 vCPUs (AMD EPYC).", "Together these used 7.4 vCPU-hours."]}}